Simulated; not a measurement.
{"material": "amorphous Sb₂₁Ga₁₁Se₆₈", "family": "chalcogenide glasses", "design": {"Ge": 0, "As": 0, "Sb": 21, "Si": 0, "Ga": 11, "chalcogens": {"Se": 100}}, "nominal_atomic_percent": {"Sb": 21, "Ga": 11, "Se": 68.0}, "method": "One small cell of this glass, which a learned potential quenched from the melt. r²SCAN-D3 in the DFT code relaxed the atoms without spin, in a cell whose volume the potential had set, and HSE06 was run on the result. A gap lies between a cell's highest filled and lowest empty levels at Γ. The gap without tail states leaves about four orbitals per hundred atoms out of each band. The formation energy is from the elements' crystals, with no correction. The quench is many orders of magnitude faster than any real melt's, and the glass has no hydrogen or pores, so a deposited film may be denser or lighter. This composition may crystallise or unmix when it is really melted. In tests r²SCAN-D3 lowered the potential's resting cells by 20 to 75 meV/atom, so the potential's structures are approximate. No glass with Sb and without Ge was compared with measurements. In such selenides this potential has given Sb four Se at 2.72 Å, where measured Ge–Ga–Sb–Se glasses have three at 2.58 Å, so this network may be its artefact.", "check_against_measurements": "None of these values has been checked against measurements.", "atoms_in_the_cell": {"Ga": 9, "Sb": 17, "Se": 55}, "shows_crystalline_order": false, "formation_energy_ev_per_atom": -0.229, "relaxation": {"converged": true, "steps": 22, "energy_change_ev": -3.135, "largest_force_left_ev_per_angstrom": 0.067}, "structure_from_the_learned_potential": {"cubic_cell_side_angstrom": 13.299, "positions_angstrom": {"Ga": [[10.404, 12.018, 0.919], [8.985, 11.338, 4.168], [8.574, 11.084, 11.171], [3.396, 0.257, 7.473], [6.542, 5.551, 7.443], [4.393, 1.535, 4.043], [7.73, 8.359, 5.644], [7.178, 3.873, 4.586], [7.684, 0.369, 2.771]], "Sb": [[1.865, 6.821, 9.02], [6.325, 8.37, 12.6], [11.343, 2.611, 1.845], [1.807, 1.983, 1.759], [13.005, 1.616, 8.886], [4.52, 4.722, 10.31], [10.539, 5.108, 5.686], [5.534, 11.213, 5.751], [0.12, 6.464, 3.635], [5.07, 6.233, 2.063], [12.896, 13.248, 5.187], [9.921, 7.869, 11.264], [11.109, 4.282, 11.656], [1.836, 8.389, 0.946], [4.905, 0.641, 13.169], [11.676, 11.452, 8.265], [4.973, 11.088, 10.426]], "Se": [[2.81, 3.304, 3.767], [6.479, 1.828, 11.406], [8.821, 5.395, 3.444], [0.064, 3.727, 0.691], [5.978, 5.67, 13.005], [10.471, 10.355, 2.628], [12.692, 5.828, 9.038], [5.185, 6.839, 8.96], [0.995, 9.053, 10.123], [6.355, 2.408, 2.741], [11.719, 7.381, 5.368], [8.647, 12.785, 9.467], [7.954, 9.036, 9.993], [2.523, 5.958, 1.516], [3.185, 3.708, 8.226], [9.113, 5.5, 10.482], [0.944, 8.947, 3.279], [0.244, 12.464, 9.722], [12.197, 8.938, 9.099], [8.759, 10.425, 6.345], [7.226, 3.442, 8.342], [9.369, 0.408, 4.426], [3.143, 1.678, 9.447], [2.315, 5.551, 11.347], [6.74, 11.169, 12.741], [8.629, 0.29, 0.595], [11.237, 0.86, 7.056], [1.463, 1.278, 6.39], [12.832, 7.474, 13.187], [5.379, 5.127, 5.42], [3.872, 8.914, 11.393], [3.625, 11.209, 7.98], [12.263, 3.583, 4.224], [8.625, 6.785, 7.238], [3.534, 12.897, 2.825], [2.185, 6.083, 5.455], [5.364, 8.6, 5.654], [5.328, 0.94, 6.173], [8.261, 7.715, 3.394], [10.913, 1.96, 10.564], [9.48, 3.69, 0.267], [10.79, 10.958, 12.069], [13.164, 10.905, 6.187], [3.25, 12.609, 11.647], [6.455, 0.344, 9.58], [12.309, 0.194, 1.316], [5.115, 8.763, 1.631], [6.712, 11.433, 3.168], [8.445, 2.812, 6.392], [1.862, 8.08, 6.573], [3.52, 2.839, 0.009], [8.798, 7.889, 0.297], [11.483, 6.891, 1.67], [12.713, 4.241, 7.371], [3.166, 11.377, 4.631]]}}, "structure_relaxed_by_dft": {"cubic_cell_side_angstrom": 13.299, "positions_angstrom": {"Ga": [[10.479, 11.954, 0.852], [9.182, 11.471, 4.11], [8.53, 11.139, 11.132], [3.276, 0.45, 7.595], [6.734, 5.604, 7.495], [4.21, 1.526, 4.118], [7.911, 8.459, 5.644], [7.1, 3.879, 4.552], [7.666, 0.426, 2.845]], "Sb": [[1.532, 6.066, 8.951], [5.915, 8.682, 12.728], [11.647, 2.471, 1.84], [2.009, 2.068, 1.465], [12.859, 1.417, 9.014], [4.644, 4.787, 10.273], [10.344, 5.167, 5.607], [5.764, 11.398, 5.96], [0.127, 6.572, 3.596], [4.903, 6.28, 2.066], [12.901, 12.958, 5.37], [10.154, 7.972, 11.31], [11.029, 3.871, 11.715], [2.02, 8.672, 0.972], [5.096, 0.897, 13.104], [11.51, 11.364, 8.482], [4.956, 11.373, 10.344]], "Se": [[2.678, 3.299, 3.605], [6.749, 2.009, 11.367], [8.744, 5.363, 3.29], [0.207, 3.746, 0.593], [5.953, 6.09, 12.931], [10.552, 10.364, 2.567], [12.367, 5.246, 9.145], [5.482, 6.863, 9.061], [0.538, 8.446, 10.028], [6.254, 2.38, 2.814], [11.66, 7.401, 5.275], [8.308, 12.576, 9.181], [7.993, 8.935, 10.268], [2.396, 6.13, 1.317], [3.171, 3.884, 8.12], [9.315, 5.488, 10.59], [0.751, 9.065, 3.162], [0.186, 12.345, 9.844], [11.796, 8.576, 8.993], [9.147, 10.416, 6.233], [7.766, 3.555, 8.266], [9.629, 0.606, 4.118], [3.005, 1.907, 9.59], [2.483, 5.86, 11.299], [7.145, 11.523, 13.087], [8.499, 0.119, 0.482], [11.14, 0.543, 7.127], [1.284, 1.248, 6.536], [12.858, 7.755, 12.807], [5.484, 5.252, 5.509], [3.842, 9.133, 11.235], [3.527, 11.398, 8.16], [12.09, 3.356, 4.189], [8.84, 6.822, 7.198], [3.472, 12.796, 2.999], [2.278, 6.087, 5.154], [5.578, 8.796, 5.896], [5.134, 1.29, 6.282], [7.877, 7.537, 3.324], [10.543, 1.685, 10.526], [9.551, 3.207, 0.623], [10.772, 10.985, 11.934], [13.044, 10.647, 6.488], [3.332, 12.999, 11.6], [6.431, 0.657, 9.504], [12.406, 0.167, 1.195], [4.711, 8.893, 1.917], [6.804, 11.538, 3.356], [8.573, 2.802, 6.211], [2.218, 7.582, 6.885], [3.779, 3.136, 13.199], [9.435, 7.748, 0.595], [11.388, 6.551, 0.895], [12.048, 3.863, 7.324], [3.324, 11.441, 4.911]]}}, "run_times": ["a learned potential's quench at 0.5 K/ps in LAMMPS, 4 melts to a run, 4 runs (400 atoms): 4,272 to 5,873 s each on 4 vCPUs (AMD EPYC, Intel Xeon).", "a learned potential's quench of 6 small cells in LAMMPS (81 atoms): 280 s on 4 vCPUs (Intel Xeon).", "r²SCAN-D3 relaxation, 6 runs (81 atoms): 205 to 975 s each on 16 vCPUs (AMD EPYC, Intel Xeon).", "r²SCAN-D3 single point, 6 runs (81 atoms): 8 to 24 s each on 16 vCPUs (AMD EPYC, Intel Xeon).", "HSE06 single point, 6 runs (81 atoms): 29 to 48 s each on 16 vCPUs (AMD EPYC, Intel Xeon)."]}